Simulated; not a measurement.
{"formula": "RbZn2(HPO4)(PO4)", "space_group": "P-1", "property": "spin–orbit splittings at the band edges", "method": {"name": "r²SCAN with spin–orbit coupling", "program": "dft", "known_error": "In our tests on 11 semiconductors with no atom heavier than tellurium, r²SCAN's split-off energies were typically 5% under the measured ones (in Carrier and Wei, arXiv:cond-mat/0403409), while its gaps are usually too narrow, and its spin splittings have had only one test against measurement (Sakano et al., arXiv:1205.3005)."}, "notes": ["The bands, and so the gap, were made self-consistent with spin–orbit coupling, with no atom moved.", "The crystal has an inversion, which with time reversal keeps every level twofold, so no band's spins are split.", "Coordinates of k are in the reciprocal axes of the conventional cell.", "The remaining notes are on the crystal's structure and ground state.", "The gap in r²SCAN is typically 20 to 30% too narrow, by our tests."], "values": {"r²SCAN_gap_without_the_coupling_eV": 4.66, "r²SCAN_gap_with_the_coupling_eV": 4.66, "valence_top_at": "near k = (0.33, 0, −0.33)", "conduction_bottom_at": "Γ", "valence_spin_splitting_meV": 0, "valence_spin_splitting_coefficient_α_eV_Å": 0, "conduction_spin_splitting_meV": 0, "conduction_spin_splitting_coefficient_α_eV_Å": 0}, "structure": {"cell": {"a": 5.237, "b": 8.87, "c": 9.76, "alpha": 75.36, "beta": 77.3, "gamma": 73.74}, "sites": [["Rb", "2i", 0.2079, 0.2064, 0.3213], ["Zn", "2i", 0.1144, 0.1166, 0.7734], ["Zn", "2i", 0.3094, 0.3887, 0.8883], ["H", "2i", 0.44, 0.5797, 0.5963], ["P", "2i", 0.17, 0.7443, 0.9506], ["P", "2i", 0.3876, 0.7471, 0.3862], ["O", "2i", 0.0282, 0.2686, 0.9021], ["O", "2i", 0.0706, 0.9046, 0.8528], ["O", "2i", 0.0849, 0.7971, 0.3863], ["O", "2i", 0.1475, 0.6116, 0.8823], ["O", "2i", 0.4285, 0.6951, 0.5493], ["O", "2i", 0.4557, 0.7265, 0.9757], ["O", "2i", 0.4732, 0.3983, 0.6844], ["O", "2i", 0.4834, 0.1119, 0.6801]], "relaxed_in": "r²SCAN", "starting_structure": "a measured one from the Crystallography Open Database"}, "ground_state": {"method": "r²SCAN", "program": "dft", "energy_above_hull_meV_per_atom": 0, "magnetic_order": "none"}, "notes_on_the_results": {"notes": ["Without the coupling, neither edge is a threefold level that lies clear of the other bands, so no split-off energy is given."]}, "run_times": {"this_property": ["r²SCAN+SOC single point with band energies (28 atoms, 24 k-points, with a search for the band edges over many further k-points): 24 s on 16 vCPUs (AMD EPYC)."]}}